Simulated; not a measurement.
{"formula": "MgMnSb2S4Br2", "space_group": "C2/m", "property": "Mössbauer parameters", "of": {"nucleus": "121Sb"}, "method": {"name": "r²SCAN+rVV10", "program": "dft", "known_error": "In our tests its isomer shifts missed 16 measured ones by 0.5 mm/s on average, and its quadrupole couplings missed 83 measured ones of various elements, three of them Sb's, by 10% in the median."}, "notes": ["The parameters are for atoms at rest. Velocities are for the γ ray of 37.13 keV. The coupling is eQVzz, for the ground level's tabulated quadrupole moment Q of −543 mb (Stone, IAEA, INDC(NDS)-0833, 2021).", "The hyperfine field rests on the calculated magnetic order, leaves out its orbital and dipolar parts, and isn't given as a value. At Sb in Pd₂MnSb it was 15% too large (Phys. Rev. C 13, OSTI 7362589).", "The isomer shift is against InSb, from the density at the nucleus by a straight line that is fitted to the measured shifts of 16 sites. In our tests that line put InSb itself at +0.47 mm/s, and not at zero. How well it ranks similar crystals hasn't been tested.", "Spin–orbit coupling is left out, which can move the gradients at and beside Sb. In our tests it moved some heavy elements' by next to nothing, and Bi's in Bi₂Se₃ by over half.", "The gradients are those of the magnetic state, whose order, uneven filling of the orbitals or slight distortion can give a site a gradient or an asymmetry that the structure's symmetry forbids.", "The remaining notes are on the crystal's structure and ground state.", "A non-collinear magnetic order, of which none was calculated, may be lower.", "Without a U, the gap in r²SCAN+rVV10 of a compound with moments on an open d shell can be several times too narrow.", "r²SCAN+rVV10 can choose the wrong magnetic order, or give one to a crystal that really has none."], "structure": {"cell": {"a": 12.587, "b": 3.834, "c": 9.543, "beta": 91.45}, "sites": [["Mg", "2a", 0, 0, 0], ["Mn", "2c", 0, 0, 0.5], ["Sb", "4i", 0.2906, 0, 0.6907], ["S", "4i", 0.0738, 0, 0.2592], ["S", "4i", 0.3609, 0, 0.4495], ["Br", "4i", 0.3668, 0, 0.0669]], "relaxed_in": "r²SCAN+rVV10", "starting_structure": "a calculated one from the Open Quantum Materials Database"}, "values": {"sites": {"Sb": {"isomer_shift_mm_per_s": -6.4, "quadrupole_coupling_mm_per_s": 9.17, "Vzz_1e21_V_per_m2": -20.9, "asymmetry": 0.09, "Vzz_axis": "at 25° to its shortest bond (to S)", "contact_hyperfine_field_T": null}}}, "ground_state": {"method": "r²SCAN+rVV10", "program": "dft", "energy_above_hull_meV_per_atom": 0, "magnetic_order": "antiferromagnetic"}, "notes_on_the_results": {"notes": ["At Sb the calculation gives a contact hyperfine field of size 7.2 T.", "By Löwdin's projections, Sb's valence shell holds 1.88 s and 2.33 p electrons, of which the p orbital along the axis of Vzz holds 0.88 electrons, and the two across it 0.73 each on average. These counts move charge from anions to cations, so they compare only between sites with like neighbours, and to about 0.03 electron. In our tests an imbalance of under 0.2 electron followed the gradient poorly. In a few test crystals an s electron was worth about −19 mm/s of shift, and a p electron +1."]}, "run_times": {"this_property": ["r²SCAN+rVV10 single point with electric field gradients (20 atoms, 80 k-points, spin-polarised): 37 s on 16 vCPUs (Intel Xeon).", "r²SCAN+rVV10 single point (20 atoms, 80 k-points, spin-polarised): 23 s on 16 vCPUs (AMD EPYC).", "Together these used 16 vCPU-minutes."]}}